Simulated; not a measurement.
{"formula": "CaGeF", "space_group": "R-3m", "property": "electric field gradients and quadrupole couplings", "method": {"name": "r²SCAN", "program": "dft", "known_error": "In our tests on 74 crystals, 83 quadrupole couplings of various elements lay typically 10% from the measured ones, and within 25% four times in five, though small ones can be far off."}, "notes": ["The gradients are for atoms at rest. Vzz is the tensor's principal value of largest size. A coupling is the size of eQVzz/h, for the isotope's tabulated quadrupole moment Q (Stone, IAEA, INDC(NDS)-0833, 2021).", "The remaining notes are on the crystal's structure and ground state.", "The gap in r²SCAN is typically 20 to 30% too narrow, by our tests."], "values": {"sites": {"Ca": {"Vzz_1e21_V_per_m2": -0.22, "asymmetry": 0.0, "Vzz_axis": "along c (towards a neighbouring F)", "isotope": "43Ca", "quadrupole_coupling_size_MHz": 0.215, "highest_NQR_line_MHz": 0.046}, "Ge": {"Vzz_1e21_V_per_m2": -6.22, "asymmetry": 0.0, "isotope": "73Ge", "quadrupole_coupling_size_MHz": 29.5, "highest_NQR_line_MHz": 4.92}, "F": {"Vzz_1e21_V_per_m2": -0.81, "asymmetry": 0.0}}}, "structure": {"cell": {"a": 3.923, "c": 24.754}, "sites": [["Ca", "6c", 0, 0, 0.1038], ["Ge", "6c", 0, 0, 0.3546], ["F", "6c", 0, 0, 0.1978]], "relaxed_in": "r²SCAN", "starting_structure": "a calculated one from the Alexandria database"}, "ground_state": {"method": "r²SCAN", "program": "dft", "energy_above_hull_meV_per_atom": 55, "magnetic_order": "none"}, "run_times": {"this_property": ["r²SCAN single point with electric field gradients (6 atoms, 432 k-points): 7 s on 4 vCPUs (AMD EPYC)."]}}